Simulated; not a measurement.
{"property": "core-level binding energies and their shifts (XPS)", "surface": "bare Rh(111)", "species": "O2 (oxygen), adsorbed whole. 1 of its O is bonded to 1 Rh of the surface; 1 of its O is bonded to 2 Rh of the surface.", "structure_from": "r²SCAN+rVV10 in our DFT code relaxed it, after a search with a learned potential. It's the lowest structure found in which the adsorbate stays whole, and its reactions, which may lead lower, weren't searched for. In that functional it lies at -1.69 eV from the clean slab and the free adsorbate.", "series": ["Core levels after adsorption of light diatomic gases on bare Rh(111), changing the molecule", "Core levels after adsorption of oxidants on bare Rh(111), changing the oxidant", "Core levels after adsorption of O2 on the close-packed faces of bare metals, changing the metal"], "slab": "The slab was cut from the bulk crystal, with 4 atomic layers. The lowest 2 are held at the bulk's places. Here its cell has 64 Rh and 2 O in all, on 0.99 nm², which makes 1.01 of the added species per nm².", "definition": "A binding energy is the energy that takes one electron out of that atom's core shell, with the other electrons relaxed and the nuclei held, as in the main line of an X-ray photoelectron spectrum (XPS). It counts from the Fermi level. For a shift from a gas, the clean face's work function is added. A shift is this line less the other, so that a positive one is a higher binding energy. Its initial-state part is the change in the depth of the shell's Kohn–Sham level without a hole, and its final-state part is the rest, which is negative where the hole is better screened. Satellites, multiplets and vibrations are left out.", "method": "Plane-wave PAW DFT in VASP 6.6.1, in r²SCAN, RPBE and PBEsol, all on that one structure, with a cutoff of 450 eV, real-space projectors, Gaussian smearing of 0.15 eV, a Γ-centred 3×3 mesh, and the Coulomb kernel cut off across the vacuum. The PAW files are Rh and O. Each energy is the difference of two self-consistent total energies, with and without the hole (ΔSCF). The hole is spherical and has no spin, and the rest of the core is frozen. The runs have no spin. The electron goes to the Fermi level. Our own classical correction, for a charge and its mirror image with the calculated dipole, takes out the repulsion of the hole's periodic images. Charges are Bader's, from critic2, and count the hole's own. They're only a rough guide to a shift, since a hole makes its atom's basin swell, and the border between two atoms of one element moves easily. So a species' gain of Bader electrons overstates what the hole draws from the slab, most of all where its atom is bonded to the surface. A bond here is a distance within about 0.4 Å of the sum of two covalent radii.", "scale": "The calculation gives only differences, so each functional is made to match one measured line of each element, which no shift depends on: O 1s at 539.9 eV in H2O gas (as given by Ozaki et al., 2016); Rh 3d5/2 at 307.2 eV from the Fermi level in rhodium (as given by the X-Ray Data Booklet).", "known_errors": "Our lab check was on faces of metals, clean and with atoms or small molecules. r²SCAN missed 19 measured shifts of the substrate's own top atoms by 0.07 eV on average, or 20% of their mean size (RPBE by 0.06 eV and PBEsol by 0.06 eV), and by 0.1 at most, and had the right sign in 15 of the 15 of 0.2 eV or more. It missed 34 binding energies by 0.20 eV on average, or 0.05% (RPBE by 0.26 eV and PBEsol by 0.27 eV), and by 0.7 at most. In a change of those from one species or surface to another it missed by 0.29 eV, or 23% of the changes' mean size. That met our own marks. On the molecules by which we chose the PAW files, r²SCAN's shifts differed on average from those of all-electron PySCF, whose whole core relaxes, by 0.03 eV for O (2%; 8 molecules; 0.05 eV in the final-state part alone). No all-electron calculation has tested the frozen core of Rh. In tests on Al, Cu or Ru, a line moved by 0.02 eV on average and 0.07 at most with the holes twice as far apart, at the same coverage (6 holes, in PBEsol); by 0.01 eV on average and 0.02 at most with a finer k-mesh (6 holes, in PBEsol); by 0.04 eV on average and 0.14 at most with a cutoff of 600 eV and exact projectors (6 holes, in r²SCAN). At the top of a tall species the holes' distance moved one by 0.11 eV. No thicker slab of a metal was tested. No shift of a surface species from a free molecule was checked against measurements, and such a one also has the error of the face's vacuum level. The lines are for this coverage, and include the field of the species in the other cells. In three PBEsol tests outside metals, a quarter of the coverage moved a line by 0.14 to 0.37 eV, or 14 to 27% of the species' change to the vacuum level. A line also depends on its structure: bonds 0.02 Å shorter moved one molecule's Hf 4f by 0.22 eV.", "substrate": {"about": "Its own lines are of a hole in a supercell of 64 atoms of the bulk crystal, at the slab's calculated lattice. The scales' crystals have lattices of their own, so even a pure metal's line can differ a little from the one that sets its scale.", "binding_energy_eV": {"Rh 3d5/2": {"r²SCAN": 307.22, "RPBE": 307.22, "PBEsol": 307.22}}, "clean_face's_work_function_eV": {"r²SCAN": 5.14, "RPBE": 4.97, "PBEsol": 5.29}, "work_function_with_the_species_in_r²SCAN_eV": 5.48}, "lines": [{"line": "O 1s", "atom": "O1", "which_is": "O in O2, bonded to O, and to 2 Rh of the surface", "atoms_like_it_with_itself": 1, "bond_lengths_ang": {"O": [1.41], "surface Rh": [2.08, 2.08]}, "height_over_the_clean_face's_outermost_heavy_atom_ang": 1.6, "binding_energy_eV": {"r²SCAN": 531.2, "RPBE": 531.34, "PBEsol": 531.55}, "shifts": [{"from": "free H2O's O bonded to 2 H", "eV": {"r²SCAN": -3.56, "RPBE": -3.6, "PBEsol": -3.06}, "initial-state_part_in_r²SCAN_eV": 2.96, "final-state_part_in_r²SCAN_eV": -6.52}], "in_r²SCAN": {"bader_charge_without_and_with_the_hole_e": [-0.4, -0.34], "species'_gain_of_bader_electrons_with_the_hole": 0.86, "correction_for_the_hole's_images_already_included_eV": 0.0}}, {"line": "O 1s", "atom": "O2", "which_is": "O in O2, bonded to O, and to Rh of the surface", "atoms_like_it_with_itself": 1, "bond_lengths_ang": {"O": [1.41], "surface Rh": [1.96]}, "height_over_the_clean_face's_outermost_heavy_atom_ang": 1.9, "binding_energy_eV": {"r²SCAN": 530.42, "RPBE": 530.53, "PBEsol": 530.7}, "shifts": [{"from": "free H2O's O bonded to 2 H", "eV": {"r²SCAN": -4.34, "RPBE": -4.4, "PBEsol": -3.91}, "initial-state_part_in_r²SCAN_eV": 2.07, "final-state_part_in_r²SCAN_eV": -6.41}], "in_r²SCAN": {"bader_charge_without_and_with_the_hole_e": [-0.36, -0.29], "species'_gain_of_bader_electrons_with_the_hole": 0.85, "correction_for_the_hole's_images_already_included_eV": 0.0}}, {"line": "Rh 3d5/2", "atom": "Rh3", "which_is": "surface Rh bonded to 9 Rh, and to O of the species", "atoms_like_it_with_itself": 3, "bond_lengths_ang": {"Rh": "2.66 to 2.74", "species O": [2.08]}, "height_over_the_clean_face's_outermost_heavy_atom_ang": 0.1, "binding_energy_eV": {"r²SCAN": 307.04, "RPBE": 307.02, "PBEsol": 307.02}, "shifts": [{"from": "the substrate's own line", "eV": {"r²SCAN": -0.18, "RPBE": -0.2, "PBEsol": -0.2}, "initial-state_part_in_r²SCAN_eV": -0.27, "final-state_part_in_r²SCAN_eV": 0.09}], "in_r²SCAN": {"bader_charge_without_and_with_the_hole_e": [0.15, 0.02], "range_of_the_like_atoms'_initial-state_shifts_from_this_one_eV": [-0.01, 0.17], "correction_for_the_hole's_images_already_included_eV": 0.0}}], "agreement_of_the_functionals": {"shifts_whose_sign_they_agree_on": 3, "shifts_whose_sign_they_disagree_on": 0, "their_mean_span": "0.35 eV, or 13% of the shifts' mean size"}, "clean_face's_top_atoms'_binding_energies_in_r²SCAN_eV": ["Rh bonded to 9 Rh, 0.0 Å deep: 306.79", "Rh bonded to 12 Rh, 2.2 Å deep: 307.41"], "structure": {"about": "In Å, with z along the outward normal. The atoms with lines are numbered, and the rest of the species and the slab's nearest atoms follow.", "cell_ang": [[10.714, 0.0, 0.0], [-5.357, 9.279, 0.0], [0.0, 0.0, 19.0]], "atoms": ["O1 0.00 0.00 0.00", "O2 1.19 0.72 0.25", "Rh3 0.41 -1.29 -1.58", "Rh 1.82 1.05 -1.57", "Rh -0.93 1.00 -1.57", "Rh 0.46 -2.81 -3.77", "Rh -0.89 -3.62 -1.65", "Rh 1.78 -3.60 -1.65", "Rh -2.28 -1.31 -1.66", "Rh -0.88 -0.51 -3.81", "Rh 1.80 -0.51 -3.81", "Rh 3.15 -1.31 -1.65", "Rh 0.44 3.38 -1.65"]}, "run_times": ["the ground state of a slab in VASP, in PBEsol and then RPBE and then r²SCAN (66 atoms): 1,606 s on 16 vCPUs (Intel Xeon).", "a core hole of a slab in VASP, in PBEsol and then RPBE and then r²SCAN, 3 runs (66 atoms): 1,966 to 2,360 s each on 16 vCPUs (AMD EPYC)."]}